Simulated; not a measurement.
{"formula": "TlBS3", "space_group": "P2_1/c", "property": "Seebeck coefficient against doping and temperature", "of": {"carriers": "holes"}, "method": {"name": "Boltzmann equation at a constant relaxation time, on HSE06's bands with spin–orbit coupling, as our own script fitted them to its levels and r²SCAN's", "program": "The DFT code and BoltzTraP2 26.3.1", "known_error": "In our only tests with gaps over 1 eV in r²SCAN, on three oxides and TiCoSb, whose gaps reach 2.2 eV, it fell short of all 14 measured coefficients, typically by a third."}, "notes": ["BoltzTraP2 interpolated the bands from 224 k-points that symmetry leaves distinct, and misses further points near the edges by about 3 meV.", "Each mass is that of one parabolic band with as many holes and the same conductivity or Seebeck coefficient.", "The values without an axis are for grains of all orientations side by side. In so low a symmetry the axes are the conductivity's principal ones, which are found anew at each doping and temperature.", "While one sign of carrier conducts, the coefficient depends on how the relaxation time changes with energy, and not on its length. The second set of values has scattering in proportion to the density of states, which in doped crystals missed measurements by more, nearly always falling short, and sometimes had the wrong sign.", "The highest power factor is sought among the dopings of 10¹⁷ to 10²¹ per cm³ that give the coefficient the carriers' own sign, and leave the Fermi level within 0.5 eV of the gap.", "Doping only moves the Fermi level in the static crystal's bands, which is crude at 10²¹ per cm³. Phonon drag and polarons are left out, and whether the crystal can be so doped or so heated isn't calculated.", "The remaining notes are on the crystal's structure and ground state.", "The gap in r²SCAN is typically 20 to 30% too narrow, by our tests.", "With spin–orbit coupling a gap in r²SCAN is usually too narrow, so it needn't be nearer the real one than the gap without."], "values": {"net_doping_per_cm3": [1e+18, 1e+19, 1e+20, 1e+21], "seebeck_coefficient_microvolt_per_K": {"300 K": [555, 358, 171, 51], "600 K": [648, 450, 257, 102], "900 K": [710, 512, 316, 143]}, "seebeck_coefficient_with_scattering_by_density_of_states_microvolt_per_K": {"300 K": [505, 309, 129, -10], "600 K": [586, 388, 194, 21], "900 K": [638, 440, 243, 61]}, "seebeck_coefficient_by_axis_microvolt_per_K": {"best conducting": {"300 K": [554, 357, 171, 44], "600 K": [644, 446, 252, 92], "900 K": [701, 503, 308, 133]}, "second": {"300 K": [547, 350, 164, 64], "600 K": [643, 445, 253, 110], "900 K": [712, 514, 319, 151]}, "third": {"300 K": [570, 372, 183, 56], "600 K": [665, 467, 273, 117], "900 K": [729, 531, 335, 156]}}, "conductivity_over_relaxation_time_1e18_per_ohm_m_s": {"300 K": [0.019, 0.19, 1.9, 14], "600 K": [0.017, 0.17, 1.6, 12], "900 K": [0.013, 0.13, 1.2, 9.8]}, "conductivity_over_relaxation_time_by_axis_1e18_per_ohm_m_s": {"best conducting": {"300 K": [0.033, 0.32, 3.2, 24], "600 K": [0.028, 0.28, 2.7, 19], "900 K": [0.021, 0.21, 2.0, 15]}, "second": {"300 K": [0.015, 0.15, 1.4, 9.4], "600 K": [0.012, 0.12, 1.2, 8.5], "900 K": [0.0093, 0.093, 0.91, 7.2]}, "third": {"300 K": [0.01, 0.1, 1.1, 9.3], "600 K": [0.01, 0.1, 0.99, 8.2], "900 K": [0.0085, 0.084, 0.83, 7.0]}}, "fermi_level_below_the_valence_band_top_eV": {"300 K": [-0.1, -0.04, 0.03, 0.19], "600 K": [-0.27, -0.15, -0.02, 0.16], "900 K": [-0.46, -0.28, -0.1, 0.12]}, "conductivity_mass_in_electron_masses": {"300 K": [1.5, 1.5, 1.5, 2.0], "600 K": [1.7, 1.7, 1.8, 2.4], "900 K": [2.2, 2.2, 2.3, 2.9]}, "seebeck_mass_in_electron_masses": {"300 K": [1.6, 1.6, 1.6, 1.7], "600 K": [1.7, 1.7, 1.7, 1.8], "900 K": [1.8, 1.8, 1.8, 1.9]}, "highest_power_factor_over_relaxation_time_1e10_W_per_m_K2_s": {"300 K": 5.7, "600 K": 14, "900 K": 20}, "doping_at_that_power_factor_per_cm3": {"300 K": 1e+20, "600 K": 4e+20, "900 K": 7e+20}, "seebeck_coefficient_at_that_power_factor_microvolt_per_K": {"300 K": 146, "600 K": 149, "900 K": 166}, "gap_of_these_bands_eV": 2.46}, "structure": {"cell": {"a": 6.954, "b": 11.937, "c": 5.796, "beta": 113.43}, "sites": [["Tl", "4e", 0.2485, 0.087, 0.2737], ["B", "4e", 0.1997, 0.7298, 0.1416], ["S", "4e", 0.0347, 0.6967, 0.7973], ["S", "4e", 0.31, 0.5962, 0.3299], ["S", "4e", 0.4441, 0.6816, 0.6694]], "relaxed_in": "r²SCAN", "starting_structure": "a measured one from the Crystallography Open Database"}, "ground_state": {"method": "r²SCAN", "program": "dft", "energy_above_hull_meV_per_atom": 8, "magnetic_order": "none"}, "notes_on_the_results": {"notes": ["The bands are r²SCAN's, corrected by a fit to HSE06's own levels at 36 k-points. Near the edges the fit misses a point that is left out of it by about 7 meV, on average.", "The bands have a gap of 2.46 eV, against a gap of 1.84 eV in r²SCAN with spin–orbit coupling.", "Within 0.3 eV of their top, the valence bands have maxima at Γ (one valley), at the zone-boundary point k = (0.5, 0, 0) (one valley, 0.21 eV lower) and at a point near k = (0.27, 0, −0.26) (2 valleys, 0.29 eV lower). Here k is in the reciprocal axes of the conventional cell. Near the valence band's top the fit misses one of HSE06's own levels by 25 meV, so a valley there may be only the fit's, and the holes' masses and coefficients may be well off. Valleys with a barrier of under 15 meV between them count as one."]}, "run_times": {"this_property": ["r²SCAN+SOC single point with band energies, 6 runs (20 atoms, 24 k-points): from 21 s (bands at 6 k-points) to 86 s (bands at 81 k-points) on 16 vCPUs, summing to 5.1 min.", "Gaussian-process model of a hybrid's correction to the bands, 3 runs: 2 s each on 4 vCPUs (AMD EPYC), summing to 6 s.", "HSE06+SOC single point with band energies, 2 runs (20 atoms, 10 k-points, light settings): 2.6 min (bands at 12 k-points) and 2.8 min (bands at 18 k-points) on 32 vCPUs (Intel Xeon).", "BoltzTraP2, band interpolation and Boltzmann transport (20 atoms, 13 bands, 224 irreducible k-points): 5 s on 4 vCPUs (AMD EPYC).", "BoltzTraP2, band interpolation and search for valleys (20 atoms, 13 bands, 224 irreducible k-points): 2 s on 4 vCPUs (AMD EPYC).", "Together these used 4.2 vCPU-hours."]}}